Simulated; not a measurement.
{"material": "amorphous Ge₄₂Sb₂₄Se₂₃Te₁₁", "nominal_atomic_percent": {"Ge": 42.0, "Sb": 24.0, "Se": 23.0, "Te": 11.0}, "how_its_cells_were_made": "A learned potential (a NEP) cooled 6 melts of about 100 atoms (starting temperature 1200 K) at 0.7 K/ps, under 0.3 GPa, and another, PET-MAD, annealed them. VASP, in r²SCAN+rVV10 without spin, then relaxed each glass's atoms and volume at 0 K. The melts were cooled under a load, which was chosen to bring six trial glasses near their measured densities. So fast a quench leaves more disorder than a real glass has, and the composition may really crystallise or unmix.", "cell": "Number 1 of 6. One cell's values scatter about the glass's.", "atoms_in_the_cell": {"Ge": 42, "Sb": 24, "Se": 23, "Te": 11}, "structure": {"method": "A learned potential's quench, last relaxed in r²SCAN+rVV10 by our DFT code.", "cubic_cell_side_angstrom": 14.175, "positions_angstrom": {"Ge": [[8.68, 5.42, 5.22], [14.05, 2.39, 13.89], [7.52, 11.5, 4.57], [13.89, 2.09, 11.42], [0.73, 4.65, 4.64], [7.45, 11.52, 11.09], [10.82, 9.19, 2.97], [2.09, 10.9, 9.46], [10.59, 12.88, 6.7], [13.34, 0.09, 0.58], [7.0, 4.74, 12.49], [4.87, 0.56, 3.36], [5.61, 11.12, 2.89], [5.12, 13.17, 8.06], [7.26, 9.1, 8.26], [9.35, 4.41, 2.88], [7.82, 7.76, 4.88], [7.54, 2.94, 1.59], [8.22, 0.97, 8.85], [1.18, 4.01, 10.9], [9.34, 9.7, 4.83], [5.33, 5.32, 3.69], [13.72, 5.92, 2.93], [0.59, 9.68, 4.45], [7.2, 0.45, 2.38], [6.76, 9.15, 11.9], [1.44, 2.74, 3.19], [3.45, 11.7, 11.39], [11.72, 2.9, 10.47], [10.59, 0.89, 9.68], [11.8, 2.22, 2.57], [3.05, 5.72, 4.8], [0.78, 14.17, 10.54], [12.91, 8.06, 3.76], [10.31, 3.65, 6.3], [14.05, 10.94, 6.62], [11.82, 4.63, 1.92], [4.19, 5.64, 10.84], [12.54, 4.32, 13.77], [9.88, 11.12, 13.87], [3.76, 9.29, 2.22], [8.13, 11.39, 8.7]], "Sb": [[11.71, 11.35, 1.68], [13.38, 11.04, 12.21], [1.61, 13.05, 6.22], [8.77, 13.3, 12.7], [1.02, 8.94, 12.75], [13.8, 11.95, 9.52], [10.34, 3.34, 12.71], [13.64, 9.24, 1.05], [10.84, 9.7, 11.77], [1.69, 0.99, 8.22], [9.3, 7.68, 1.35], [11.84, 4.7, 8.52], [10.96, 8.95, 6.89], [14.12, 6.08, 12.26], [7.51, 13.27, 6.88], [1.45, 5.2, 8.43], [0.15, 7.8, 8.12], [6.02, 1.86, 10.38], [4.51, 1.58, 7.93], [14.02, 3.4, 6.92], [3.52, 11.22, 7.26], [12.39, 6.99, 10.14], [2.2, 3.33, 0.65], [6.07, 12.81, 0.73]], "Se": [[4.43, 12.64, 4.42], [9.18, 5.65, 12.37], [12.02, 0.43, 7.8], [6.59, 4.21, 5.36], [8.39, 3.08, 7.72], [5.44, 12.91, 10.54], [11.99, 6.75, 5.66], [5.31, 3.87, 1.82], [2.22, 13.51, 12.38], [10.49, 11.28, 8.65], [12.2, 11.71, 5.22], [6.35, 7.4, 2.96], [2.03, 8.51, 9.85], [8.06, 9.86, 0.66], [3.32, 3.41, 11.64], [6.43, 4.52, 10.12], [11.15, 13.61, 11.55], [9.87, 2.29, 4.07], [5.49, 8.75, 9.77], [10.95, 0.8, 0.87], [6.07, 8.61, 6.26], [8.88, 13.2, 3.39], [7.04, 2.51, 13.4]], "Te": [[2.93, 8.42, 4.79], [3.4, 2.19, 4.8], [11.48, 7.75, 13.7], [13.85, 0.73, 3.35], [3.77, 0.24, 1.01], [4.49, 10.1, 13.16], [5.22, 6.42, 13.26], [1.55, 11.06, 2.33], [1.6, 6.09, 1.25], [3.97, 5.35, 7.29], [9.13, 7.27, 8.33]]}}, "density": {"method": "The volume that VASP's r²SCAN+rVV10 gave after the learned potential's quench.", "known_error": "It was about 4% under the measured density in 32 chalcogenide glasses and films.", "g_per_cm3": 5.36}, "thermal_conductivity": {"method": "Calculated by the harmonic theory of Allen and Feldman, in r²SCAN+rVV10 without spin, by our plane-wave PAW DFT code. That relaxed the cell's atoms again at its volume, to 0.003 eV/Å, and found its force constants by perturbation theory, at 300 eV and Γ. They were interpolated to 4×4×4 wavevectors. The long-ranged forces of the Born charges are left out in this cell, where the filled and empty levels at that k-point, which may be a defect's, lie within 0.5 eV, and the levels there are smeared by 0.05 eV. A mode's diffusivity sums its couplings to the others by the heat flux, and we gave that sum's delta function a Gaussian's standard deviation of 0.39 meV, which is four spacings of the lower half of the modes. The modes have Bose–Einstein statistics, and the structure is frozen at every temperature. Anharmonicity, the long free paths of sound waves, any electrons' heat and a film's interfaces are left out.", "known_error": "It usually reads low, and it failed its check on changes. For about 35 chalcogenide glasses and films at room temperature, it gave a median of about 0.75 of the measured value, and 0.6 to 1.15 for eight in ten. Most bulk selenides read about 0.7, as did Ge₂Sb₂Te₅, the best-measured film, while one laboratory's films and two Te-rich glasses mostly read high. It followed the changes among bulk Ge–Ga–Se glasses, but among like tellurides it did worse than assuming none. Other temperatures are unchecked, and many such glasses soften or crystallise below 600 K.", "at_300_k_w_per_m_k": 0.163, "along_x_y_and_z_at_300_k_w_per_m_k": [0.174, 0.151, 0.165], "by_temperature_w_per_m_k": {"100 K": 0.149, "150 K": 0.158, "200 K": 0.161, "250 K": 0.163, "300 K": 0.163, "400 K": 0.164, "500 K": 0.165, "600 K": 0.165}}, "run_times": ["r²SCAN+rVV10 relaxation, perturbation theory and Allen–Feldman sums in our DFT code (100 atoms): 799 s on 16 vCPUs (AMD EPYC)."]}